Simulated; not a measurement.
{"formula": "Mg(H2PO4)2·4H2O", "space_group": "P-1", "property": "Seebeck coefficient against doping and temperature", "of": {"carriers": "electrons"}, "method": {"name": "Boltzmann equation at a constant relaxation time, on HSE06's bands with spin–orbit coupling, as our own script fitted them to its levels and r²SCAN's", "program": "The DFT code and BoltzTraP2 26.3.1", "known_error": "In our only tests with gaps over 1 eV in r²SCAN, on three oxides and TiCoSb, whose gaps reach 2.2 eV, it fell short of all 14 measured coefficients, typically by a third. Our checks add no k-points between the lines that a note describes, so a value can occasionally be off by several times what they show, above all where many bands cross near an edge, as in a supercell."}, "notes": ["Each mass is that of one parabolic band with as many electrons and the same conductivity or Seebeck coefficient.", "The values without an axis are for grains of all orientations side by side. In so low a symmetry the axes are the conductivity's principal ones, which are found anew at each doping and temperature.", "While one sign of carrier conducts, the coefficient depends on how the relaxation time changes with energy, and not on its length. The second set of values has scattering in proportion to the density of states, which in doped crystals missed measurements by more, nearly always falling short, and sometimes had the wrong sign.", "The highest power factor is sought among the dopings of 10¹⁷ to 10²¹ per cm³ that give the coefficient the carriers' own sign, and leave the Fermi level within 0.5 eV of the gap.", "Doping only moves the Fermi level in the static crystal's bands, which is crude at 10²¹ per cm³. Phonon drag and polarons are left out, and whether the crystal can be so doped or so heated isn't calculated.", "The remaining notes are on the crystal's structure and ground state.", "The gap in r²SCAN+rVV10 is typically 20 to 30% too narrow, by our tests."], "caution": "Some of these results are doubtful; see the notes after them.", "values": {"net_doping_per_cm3": [1e+18, 1e+19, 1e+20, 1e+21], "seebeck_coefficient_microvolt_per_K": {"300 K": [-405, -214, -69, null], "600 K": [-495, -300, -125, null], "900 K": [-548, -352, -167, null]}, "seebeck_coefficient_with_scattering_by_density_of_states_microvolt_per_K": {"300 K": [-361, -174, -46, null], "600 K": [-450, -255, -90, null], "900 K": [-501, -305, -127, null]}, "seebeck_coefficient_by_axis_microvolt_per_K": {"best conducting": {"300 K": [-405, -214, -69, null], "600 K": [-495, -300, -125, null], "900 K": [-549, -352, -167, null]}, "second": {"300 K": [-406, -215, -69, null], "600 K": [-495, -300, -125, null], "900 K": [-548, -352, -167, null]}, "third": {"300 K": [-405, -214, -69, null], "600 K": [-495, -300, -125, null], "900 K": [-548, -351, -167, null]}}, "conductivity_over_relaxation_time_1e18_per_ohm_m_s": {"300 K": [0.055, 0.55, 5.4, null], "600 K": [0.054, 0.54, 5.3, null], "900 K": [0.053, 0.53, 5.2, null]}, "conductivity_over_relaxation_time_by_axis_1e18_per_ohm_m_s": {"best conducting": {"300 K": [0.056, 0.56, 5.4, null], "600 K": [0.055, 0.55, 5.4, null], "900 K": [0.054, 0.54, 5.3, null]}, "second": {"300 K": [0.055, 0.55, 5.4, null], "600 K": [0.054, 0.54, 5.3, null], "900 K": [0.053, 0.53, 5.2, null]}, "third": {"300 K": [0.055, 0.54, 5.3, null], "600 K": [0.054, 0.54, 5.3, null], "900 K": [0.053, 0.53, 5.2, null]}}, "fermi_level_above_the_conduction_band_bottom_eV": {"300 K": [-0.06, 0.01, 0.15, null], "600 K": [-0.17, -0.04, 0.13, null], "900 K": [-0.3, -0.12, 0.11, null]}, "conductivity_mass_in_electron_masses": {"300 K": [0.51, 0.51, 0.52, null], "600 K": [0.52, 0.52, 0.53, null], "900 K": [0.53, 0.53, 0.54, null]}, "seebeck_mass_in_electron_masses": {"300 K": [0.5, 0.5, 0.51, null], "600 K": [0.51, 0.51, 0.51, null], "900 K": [0.51, 0.51, 0.51, null]}, "highest_power_factor_over_relaxation_time_1e10_W_per_m_K2_s": {"300 K": 3.0, "600 K": 8.3, "900 K": 15}, "doping_at_that_power_factor_per_cm3": {"300 K": 3e+19, "600 K": 9e+19, "900 K": 2e+20}, "seebeck_coefficient_at_that_power_factor_microvolt_per_K": {"300 K": -129, "600 K": -132, "900 K": -133}, "gap_of_these_bands_eV": 7.59}, "structure": {"cell": {"a": 7.491, "b": 7.688, "c": 9.025, "alpha": 67.37, "beta": 85.49, "gamma": 73.72}, "sites": [["Mg", "2i", 0.1446, 0.2314, 0.2952], ["H", "2i", 0.0058, 0.3273, 0.7962], ["H", "2i", 0.1783, 0.7369, 0.8727], ["H", "2i", 0.172, 0.6287, 0.5089], ["H", "2i", 0.2128, 0.8705, 0.0955], ["H", "2i", 0.3227, -0.0072, 0.8537], ["H", "2i", 0.3017, 0.0424, 0.0686], ["H", "2i", 0.3228, 0.4434, 0.3853], ["H", "2i", 0.3369, 0.8287, 0.4341], ["H", "2i", 0.3612, 0.5018, 0.5997], ["H", "2i", 0.4059, 0.4265, 0.2265], ["H", "2i", 0.4734, 0.9604, 0.3763], ["H", "2i", 0.5126, 0.2561, 0.8683], ["P", "2i", 0.0893, 0.0988, 0.6884], ["P", "2i", 0.2397, 0.4345, 0.9152], ["O", "2i", 0.026, 0.7931, 0.2019], ["O", "2i", 0.0368, 0.9083, 0.7403], ["O", "2i", 0.0562, 0.2297, 0.5145], ["O", "2i", 0.0652, 0.5016, 0.8109], ["O", "2i", 0.2537, 0.2616, 0.0716], ["O", "2i", 0.2634, 0.6126, 0.9491], ["O", "2i", 0.3009, 0.0554, 0.7342], ["O", "2i", 0.3061, 0.5857, 0.4928], ["O", "2i", 0.3213, 0.9189, 0.0497], ["O", "2i", 0.3362, 0.3666, 0.317], ["O", "2i", 0.3434, 0.9644, 0.3965], ["O", "2i", 0.4107, 0.3799, 0.8115]], "relaxed_in": "r²SCAN+rVV10", "starting_structure": "a measured one from the Crystallography Open Database"}, "ground_state": {"method": "r²SCAN+rVV10", "program": "dft", "energy_above_hull_meV_per_atom": 0, "magnetic_order": "none"}, "notes_on_the_results": {"notes": ["The bands are r²SCAN's, corrected by a fit to HSE06's own levels at 37 k-points. Near the edges the fit misses a point that is left out of it by about 4 meV, on average.", "The bands have a gap of 7.59 eV, against a gap of 6.37 eV in r²SCAN with spin–orbit coupling.", "Within 0.3 eV of their bottom, the conduction bands have minima at Γ (one valley).", "The sums count the calculated bands' states within 1.2 eV of the band edges, with BoltzTraP2's limit on the Fermi function's argument (fd._FD_XMAX) set to 60. For the second set, our script finds the mean squared velocity at each energy in bins of 0.005 meV, on up to eight randomly shifted k-meshes.", "BoltzTraP2 interpolated the bands from 489 k-points that symmetry leaves distinct, and misses further points near the edges by about 1 meV. The crystal's lattice planes lie up to 8.3 Å apart, so each k-point near a band edge was put on a line of 16 across the zone, at right angles to those planes. As a check, the sums were repeated with lines of half as many, and with a Fourier series that is smoother from one line to the next, each time with other random shifts. That changes the given tables of Seebeck coefficients and conductivities by 1% or less, with a coefficient's size taken as at least 86 μV/K and at most 500.", "A null Seebeck coefficient at one doping is where the Fermi level would lie over 0.5 eV beyond the gap, which wasn't calculated.", "The remaining notes are on the crystal's structure and ground state.", "Its volume ends 5% smaller than in the measured structure from which it began. The calculation leaves out thermal and zero-point expansion."]}, "run_times": {"this_property": ["r²SCAN single point, 2 runs (54 atoms): 11 s (3×3×3 k-mesh) and 24 s (100 k-points) on 16 vCPUs (AMD EPYC).", "r²SCAN single point with band energies, 2 runs (54 atoms, 3×3×3 k-mesh): 20 s (bands at 30 k-points) and 24 s (bands at 107 k-points) on 16 vCPUs (AMD EPYC).", "r²SCAN+SOC single point with band energies, 6 runs (54 atoms, 3×3×3 k-mesh): from 28 s (bands at 4 k-points) to 2.5 min (bands at 51 k-points) on 16 vCPUs (Intel Xeon), summing to 7.1 min.", "Gaussian-process model of a hybrid's correction to the bands, 3 runs: 1 to 2 s each on 4 vCPUs (AMD EPYC), summing to 5 s.", "HSE06+SOC single point with band energies, 5 runs (54 atoms, 12 k-points, bands at 6 k-points, light settings): 2.1 to 3.9 min each on 32 vCPUs (Intel Xeon), summing to 15 min.", "r²SCAN+SOC single point with band energies, 5 runs (54 atoms, 3×3×3 k-mesh, bands at 75 k-points): 1.7 to 3.5 min each on 16 vCPUs (Intel Xeon), summing to 13 min.", "BoltzTraP2, band interpolation and Boltzmann transport, 3 runs (54 atoms, 20 bands): from 33 s (273 irreducible k-points) to 40 s (489 irreducible k-points) on 4 vCPUs (AMD EPYC), summing to 1.8 min.", "BoltzTraP2, band interpolation and search for valleys (54 atoms, 20 bands, 120 irreducible k-points): 3 s on 4 vCPUs (AMD EPYC).", "Together these used 13 vCPU-hours."]}}